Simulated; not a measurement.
{"formula": "Cr2CoB2", "space_group": "Immm", "property": "relaxed structure and formation energy", "method": {"name": "r²SCAN", "program": "dft", "known_error": "On magnetic metals in our tests, it missed measured formation enthalpies by 0.08 eV per atom and volumes by 2% on average. Its competing phases and elements may have used any of our builds. Put on one zero, their energies agreed within 0.13 meV per atom in nine of ten, but about one magnetic run in fifty ended in another state."}, "notes": ["A learned potential took the relaxation's first steps, and DFT finished it. No distortion of lower symmetry was looked for, except any that an order of spins or orbitals brings, so the crystal may be unstable against one.", "The hull is built from a list of measured and predicted phases of these elements, in the same method. Most of those were relaxed by a learned potential and then loosely by DFT, which in a few left the potential's cell as it was.", "In our tests the cohesive energies of 22 transition metals missed by 0.4 eV per atom on average, and a compound carries its elements' errors in proportion.", "The states at the Fermi level are averaged over about 0.1 eV.", "Our list of phases has no other structure of this formula, so none was compared.", "r²SCAN puts the magnetic metals Cr, Fe and Co too low in energy beside many of their compounds, so one that has been made can seem unstable, most of all where that element is among its competing phases. In our tests, the formation energies of CoSb, Co₂P, Zr₂Co, HfCo₂, FeGe, FeSi and Cr₃Si lay about 0.1 to 0.2 eV per atom above measured ones, but those of Pt's alloys with Cr or Fe (CrPt₃, FePt, FePt₃ and Fe₃Pt) lay about as far below.", "r²SCAN can give a metal moments that are too large, or that the real one lacks, and can choose the wrong order."], "values": {"formation_energy_eV_per_atom": -0.268, "energy_above_hull_meV_per_atom": 71, "cohesive_energy_eV_per_atom": 5.08, "band_gap_eV": 0.0, "states_at_fermi_level_per_eV_per_atom": 0.83, "unenhanced_sommerfeld_coefficient_mJ_per_K2_per_mol_of_atoms": 1.97, "density_g_per_cm3": 6.96, "volume_Å3_per_atom": 8.81, "magnetic_order": "antiferromagnetic", "kind_of_order_is_decided_in_this_method": true, "net_moment_μB_per_formula_unit": 0.0, "dimensions_of_bonding": 3, "is_polar": false, "nearest_neighbours_Å": {"B–B": 1.74, "Co–B": 2.0, "Cr–B": 2.19}, "neighbours": {"Cr": "6 B (4 at 2.19 and 2 at 2.40 Å), 4 Co (2 at 2.50 and 2 at 2.58 Å) and 7 Cr (1 at 2.70, 4 at 2.74 and 2 at 2.99 Å)", "Co": "4 B at 2.00 Å and 8 Cr (4 at 2.50 and 4 at 2.58 Å)", "B": "1 B at 1.74 Å, 2 Co at 2.00 Å and 6 Cr (4 at 2.19 and 2 at 2.40 Å)"}, "shortest_distances_of_other_pairs_Å": {"Co–Co": 2.99}, "lowest_mixture_of_other_formulas": [{"formula": "CrB", "space_group": "I4_1/amd", "share_of_atoms": 0.8, "formation_energy_eV_per_atom": -0.424, "structure_is_from": "the Materials Project"}, {"formula": "Co", "share_of_atoms": 0.2}], "energy_above_that_mixture_meV_per_atom": 71}, "structure": {"cell": {"a": 2.985, "b": 4.396, "c": 6.713}, "sites": [["Cr", "4i", 0, 0, 0.2988], ["Co", "2b", 0, 0.5, 0.5], ["B", "4g", 0, 0.3016, 0]], "relaxed_in": "r²SCAN", "before_relaxation": {"source": "a guess, made by putting other elements into another crystal's structure, and relaxing or resizing it with learned potentials", "space_group": "Immm", "cell": {"a": 2.997, "b": 4.332, "c": 6.607}, "sites": [["Cr", "4i", 0, 0, 0.2996], ["Co", "2b", 0, 0.5, 0.5], ["B", "4g", 0, 0.2988, 0]]}}, "notes_on_the_results": {"notes": ["The formation energy is relative to antiferromagnetic bcc Cr, ferromagnetic fcc Co (lower in r²SCAN than its usual form) and α-rhombohedral B.", "The relaxed crystal is itself among the listed phases, one built by analogy with a form of W₂CoB₂."]}, "run_times": {"relaxation_and_ground_state": ["The learned potential PET-OMat, first guess at the structure, which DFT may not use (5 atoms): 14 s on 4 vCPUs (AMD EPYC).", "r²SCAN single point, 21 runs: from 3 s (5 atoms, 768 k-points, light settings) to 44 s (5 atoms, 2,048 k-points, spin-polarised) on 4 vCPUs, summing to 5.6 min.", "r²SCAN single point, 10 runs (10 atoms, spin-polarised): from 5 s (384 k-points, light settings) to 23 s (1,024 k-points) on 16 vCPUs, summing to 2.2 min.", "r²SCAN relaxation (5 atoms, 864 k-points, 6 steps): 14 s on 4 vCPUs (Intel Xeon).", "r²SCAN relaxation, 7 runs (spin-polarised): from 11 s (5 atoms, 864 k-points, 6 steps) to 37 s (10 atoms, 432 k-points, 7 steps) on 16 vCPUs (Intel Xeon), summing to 2.6 min.", "r²SCAN single point with band energies (5 atoms, 2,048 k-points, bands at 698 k-points, spin-polarised): 11 s on 16 vCPUs (AMD EPYC).", "Together these used 1.7 vCPU-hours."]}}